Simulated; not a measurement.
{"formula": "CsAu3Ga2", "space_group": "Pnma", "property": "Mössbauer parameters", "of": {"nucleus": "197Au"}, "method": {"name": "r²SCAN", "program": "dft", "known_error": "Those of linear gold(I) were 11 to 38% too small, and those of square-planar gold(III) up to 1.9 mm/s off, most of all where the measured one is near zero."}, "notes": ["Spin–orbit coupling is left out, which can move the gradients at and beside Au. In our tests it moved some heavy elements' by next to nothing, and Bi's in Bi₂Se₃ by over half.", "The line was fitted to shifts from −1.47 to +2.45 mm/s, so one outside that range may be further off."], "values": {"sites": {"Au1": {"isomer_shift_mm_per_s": null, "quadrupole_splitting_mm_per_s": 3.68, "Vzz_1e21_V_per_m2": 33.1, "asymmetry": 0.55, "Vzz_axis": "at 87° to its shortest bond (to Ga)"}, "Au2": {"isomer_shift_mm_per_s": null, "quadrupole_splitting_mm_per_s": 2.21, "Vzz_1e21_V_per_m2": 18.9, "asymmetry": 0.8, "Vzz_axis": "at 77° to its shortest bond (to Ga)"}, "Au3": {"isomer_shift_mm_per_s": null, "quadrupole_splitting_mm_per_s": 2.91, "Vzz_1e21_V_per_m2": 27.1, "asymmetry": 0.24, "Vzz_axis": "at 88° to its shortest bond (to Ga)"}}}, "structure": {"cell": {"a": 13.529, "b": 5.705, "c": 7.127}, "sites": [["Cs", "4c", 0.0697, 0.25, 0.0908], ["Au", "4c", 0.2826, 0.25, 0.3779], ["Au", "4c", 0.2902, 0.25, 0.7895], ["Au", "4c", 0.4971, 0.25, 0.9286], ["Ga", "8d", 0.1559, 0.5036, 0.5918]], "relaxed_in": "r²SCAN", "starting_structure": "a measured one from the Crystallography Open Database"}, "ground_state": {"method": "r²SCAN", "program": "dft", "energy_above_hull_meV_per_atom": 0, "magnetic_order": "none"}, "notes_on_the_results": {"notes": ["The parameters are for atoms at rest. Velocities are for the γ ray of 77.3 keV. The splitting has the sign of eQVzz, for the ground level's tabulated quadrupole moment Q of +547 mb (Stone, IAEA, INDC(NDS)-0833, 2021). A site's number counts its element's sites in the structure's order.", "At Au1 the isomer shift comes out as +3.73 mm/s.", "At Au2 the isomer shift comes out as +2.86 mm/s.", "At Au3 the isomer shift comes out as +3.54 mm/s.", "By Löwdin's projections in the DFT code, Au1's d orbitals hold 9.63 electrons, and dxy + dx²−y² − (dxz + dyz)/2 − dz² is −0.11, with z along the axis of Vzz; Au2's d orbitals hold 9.65 electrons, and dxy + dx²−y² − (dxz + dyz)/2 − dz² is −0.08, with z along the axis of Vzz; Au3's d orbitals hold 9.64 electrons, and dxy + dx²−y² − (dxz + dyz)/2 − dz² is −0.10, with z along the axis of Vzz. These counts move charge from anions to cations, so they compare only between sites with like neighbours, and to about 0.03 electron. A positive imbalance makes Vzz more positive, but uneven p orbitals, which aren't counted, often outweigh it.", "The isomer shift is against a source in Pt, from the density at the nucleus by a straight line that is fitted to the measured shifts of 12 sites. It misses those by nearly a fifth of their range, so the shift isn't given as a value."]}, "run_times": {"this_property": ["r²SCAN single point with electric field gradients (24 atoms, 360 k-points): 57 s on 16 vCPUs (Intel Xeon).", "r²SCAN single point with electric field gradients on a coarser k-mesh as a check (24 atoms, 168 k-points): 3.4 min on 4 vCPUs (Intel Xeon).", "r²SCAN single point (24 atoms, 168 k-points): 51 s on 16 vCPUs (AMD EPYC).", "Together these used 42 vCPU-minutes."]}}